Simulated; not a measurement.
{"formula": "YPO4", "space_group": "I4_1/amd", "property": "relaxed structure and ground state", "method": {"name": "HSEsol", "program": "dft", "in_general": "The crystal is relaxed with density functional theory in a plane-wave PAW code, using HSEsol, a hybrid of PBEsol with a quarter of exact exchange at short range, with spin. DFT starts from a learned potential's guess (PET-MAD or PET-OMat) where that lies near the starting structure, and from the starting structure too where the guess goes far. A few collinear magnetic orders are tried wherever a moment survives, and the relaxation keeps the starting symmetry unless such an order lowers it. All this is at 0 K, for perfectly ordered crystals, without zero-point energy, spin–orbit coupling, a Hubbard U or long-range dispersion forces. Here r²SCAN relaxes each crystal first and searches its magnetic orders. HSEsol then relaxes it again on a coarser k-mesh, and its energy is corrected to the usual mesh by the change that r²SCAN shows between the two. In HSE06, where we tested it, that leaves an error of about 2 meV per atom in an insulator, and up to 20 in a metal. Where both functionals give a crystal no moments and a gap of over 0.15 eV, and r²SCAN shows that the coarser mesh displaces its structure, that is corrected in the same way.", "caveats": ["HSEsol keeps HSE06's screening length, which HSE06's authors chose partly by its agreement with 13 solids' measured band gaps, and this crystal may have been among them."]}, "values": {"volume_Å3_per_atom": 11.68, "density_g_per_cm3": 4.36, "formation_energy_eV_per_atom": -3.287, "band_gap_eV": 7.86, "least_direct_gap_eV": 8.1, "magnetic_order": "none"}, "structure": {"origin_choice": 2, "cell": {"a": 6.852, "c": 5.973}, "sites": [["Y", "4a", 0, 0.75, 0.125], ["P", "4b", 0, 0.25, 0.375], ["O", "16h", 0, 0.0751, 0.2149]], "relaxed_in": "HSEsol", "starting_structure": "a measured one from the Crystallography Open Database", "before_relaxation": {"space_group": "I4_1/amd", "origin_choice": 2, "cell": {"a": 6.882, "c": 6.018}, "sites": [["Y", "4a", 0, 0.75, 0.125], ["P", "4b", 0, 0.25, 0.375], ["O", "16h", 0, 0.0749, 0.2147]]}}, "measured": ["Measured at an unlisted temperature: a = 6.882 Å and c = 6.018 Å (Milligan et al., Inorganica Chimica Acta 60, 39, 1982; COD 1530427). The relaxed volume is 1.6% smaller. In the measured cell, the relaxed fractional coordinates put every atom within 0.01 Å of its measured place."], "notes_on_the_results": {"notes": ["Relaxed YPO₄: space group I4_1/amd, 12 atoms in the primitive cell, 11.68 Å³ per atom, 4.36 g/cm³", "Neighbours: Y has 8 O (4 at 2.29 and 4 at 2.36 Å) [distorted YO₈ triangular dodecahedron]. P has 4 O at 1.53 Å. O has 1 P at 1.53 Å and 2 Y at 2.29 and 2.36 Å. The shortest Y–Y distance is 3.74 Å.", "Formation energy: −3.287 eV per atom, from hcp Y (space group P6_3/mmc, ferromagnetic in the lowest state that our search found in HSEsol, unlike the real metal), black P (space group Cmce; measured enthalpies usually start from red P or else from white P, which lies higher) and O₂ molecules.", "Magnetism: no moments.", "r²SCAN had relaxed the crystal to 11.97 Å³ per atom.", "Band gap (HSEsol): 7.86 eV, indirect, from Γ to a point near k = (0.34, 0.34, 0). The least direct gap is 8.10 eV, at a point near k = (0.17, 0.17, 0). On this structure r²SCAN's gap is 6.72 eV, and its least direct gap is 6.94 eV. Here k is in the reciprocal axes of the conventional cell."]}, "run_times": {"this_calculation": ["r²SCAN single point, 4 runs (12 atoms): from 3 s (3×3×3 k-mesh) to 6 s (256 k-points) on 4 vCPUs (AMD EPYC), summing to 20 s.", "r²SCAN relaxation (12 atoms, 4×4×4 k-mesh, 5 steps): 7 s on 4 vCPUs (AMD EPYC).", "HSEsol relaxation (12 atoms, 3×3×3 k-mesh, 5 steps): 26 s on 16 vCPUs (AMD EPYC).", "r²SCAN single point with band energies, 2 runs (12 atoms, 4×4×4 k-mesh): 5 s (bands at 51 k-points) and 5 s (bands at 17 k-points) on 4 vCPUs (AMD EPYC).", "HSEsol single point with band energies (12 atoms, 32 k-points, bands at 2 k-points): 14 s on 16 vCPUs (AMD EPYC).", "Together these used 13 vCPU-minutes."]}}